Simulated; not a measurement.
{"formula": "GdAuAl4Ge2", "space_group": "R-3m", "property": "plasma frequency and Fermi velocity", "method": {"name": "r²SCAN", "program": "The DFT code and BoltzTraP2 26.3.1", "known_error": "In our tests on 28 metals, its plasma frequencies missed the measured ones by 13% in the median and were mostly too high, most of all in the magnets Fe and FeSn, at 1.7 and 2.6 times the measured."}, "notes": ["BoltzTraP2 interpolated the bands from 169 irreducible k-points. The sums over the Fermi surface are at 300 K, without spin–orbit coupling. The plasma frequency is Drude's, unscreened. All electrons are taken to have one mean free path λ, which isn't calculated. Correlations that make electrons heavier are left out.", "These are the figures of the magnetic order that is given, and can change much with that order.", "The remaining notes are on the crystal's structure and ground state.", "r²SCAN can choose the wrong magnetic order in a metal."], "caution": "The crystal's structure or ground state is in some doubt; see the notes after the results.", "structure": {"cell": {"a": 4.212, "c": 31.13}, "sites": [["Gd", "3a", 0, 0, 0], ["Au", "3b", 0, 0, 0.5], ["Al", "6c", 0, 0, 0.1923], ["Al", "6c", 0, 0, 0.4172], ["Ge", "6c", 0, 0, 0.2769]], "relaxed_in": "r²SCAN", "starting_structure": "a calculated one from the Open Quantum Materials Database"}, "values": {"plasma_frequency_eV": 3.69, "rms_fermi_velocity_1e5_m_per_s": 7.38, "resistivity_times_mean_free_path_1e-16_ohm_m2": 27.5, "lowest_plasma_frequency_eV": 1.81, "highest_plasma_frequency_eV": 4.34, "resistivity_times_mean_free_path_along_best_axis_1e-16_ohm_m2": 20.0, "resistivity_times_mean_free_path_along_worst_axis_1e-16_ohm_m2": 110, "spin_polarisation_of_current_percent": 19}, "ground_state": {"method": "r²SCAN", "program": "dft", "energy_above_hull_meV_per_atom": 0, "magnetic_order": "ferromagnetic", "kind_of_order_is_decided_in_this_method": false}, "notes_on_the_results": {"notes": ["The plasma frequency is 4.34 eV in the ab plane and 1.81 along c, with a root mean square of 3.69.", "The resistivity times λ is 20.0 × 10⁻¹⁶ Ω m² in the ab plane and 110 along c, with a harmonic mean of 27.5.", "The mean plasma frequency is 2.84 eV for the majority spin and 2.35 eV for the minority spin, which add in squares. In these sums the two spins have 0.10 and 0.09 states per eV and atom, with root-mean-square velocities of 7.81 and 6.86 × 10⁵ m/s. With one relaxation time, the current's spin polarisation is 19%, in favour of the majority spin.", "The remaining notes are on the crystal's structure and ground state.", "The magnetic order is undecided, since the lowest states are too close to rank with confidence."]}, "run_times": {"this_property": ["r²SCAN single point with band energies, 3 runs (8 atoms, 722 k-points, spin-polarised): from 10 s (bands at 66 k-points) to 28 s (bands at 320 k-points) on 16 vCPUs (AMD EPYC), summing to 54 s.", "BoltzTraP2, band interpolation and Boltzmann transport, 2 runs (8 atoms, 8 bands): 11 s (66 irreducible k-points) and 13 s (169 irreducible k-points) on 4 vCPUs (AMD EPYC).", "Together these used 16 vCPU-minutes."]}}